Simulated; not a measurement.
{"formula": "Ni11As8", "space_group": "P4_12_12", "property": "Bader charges", "method": {"name": "r²SCAN, with Bader's analysis of the density", "program": "our DFT code", "known_error": "In our tests on over 100 crystals, our DFT code's and VASP's mean charges of an element differed by 0.01 e in the median, and by about 0.3 e at most, in perchlorates, where our DFT code's match a calculation with all the electrons."}, "notes": ["Sites are numbered by element in the order of the structure's list, and are given only where an element's atoms differ by 0.05 e or more.", "A Bader charge is not an oxidation state: in a salt it's usually smaller, and in an alloy it also counts how the atoms share the space.", "Our own script averages the atoms' charges, and gives any maximum of the density on a bond between two like atoms of a non-metal or metalloid to those atoms.", "Electrons between the atoms, as in an electride, count as an atom's unless the density has a maximum there."], "structure": {"cell": {"a": 6.822, "c": 21.788}, "sites": [["Ni", "4a", 0.1231, 0.1231, 0], ["Ni", "8b", 0.0631, 0.123, 0.3278], ["Ni", "8b", 0.0704, 0.6269, 0.3279], ["Ni", "8b", 0.1238, 0.6267, 0.9818], ["Ni", "8b", 0.1269, 0.8191, 0.0784], ["Ni", "8b", 0.1232, 0.6893, 0.672], ["As", "4a", 0.3784, 0.3784, 0], ["As", "4a", 0.8705, 0.8705, 0], ["As", "8b", 0.1237, 0.6258, 0.8749], ["As", "8b", 0.1241, 0.1243, 0.1218], ["As", "8b", 0.1217, 0.3706, 0.2501]], "relaxed_in": "r²SCAN", "starting_structure": "a measured one from the Crystallography Open Database"}, "values": {"mean_charges_e": {"Ni": 0.13, "As": -0.19}, "charges_of_unlike_sites_e": {"Ni1": 0.19, "Ni2": 0.15, "Ni3": 0.12, "Ni4": 0.11, "Ni5": 0.12, "Ni6": 0.15, "As1": -0.17, "As2": -0.14, "As3": -0.21, "As4": -0.22, "As5": -0.16}, "mean_basin_volumes_Å3": {"Ni": 11.1, "As": 16.5}}, "ground_state": {"method": "r²SCAN", "program": "our DFT code", "energy_above_hull_meV_per_atom": 0, "magnetic_order": "none"}, "run_times": {"this_property": ["Our DFT code, r²SCAN single point with Bader charges (76 atoms, 100 k-points): 16 min on 16 vCPUs (Intel Xeon)."]}}